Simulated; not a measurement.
{"formula": "Rb2TeBr2Cl4", "space_group": "I4/m", "property": "electric field gradients and quadrupole couplings", "method": {"name": "r²SCAN+rVV10", "program": "dft", "known_error": "In our tests on 74 crystals, 83 quadrupole couplings of various elements lay typically 10% from the measured ones, and within 25% four times in five, though small ones can be far off."}, "notes": ["The gradients are for atoms at rest. Vzz is the tensor's principal value of largest size. A coupling is the size of eQVzz/h, for the isotope's tabulated quadrupole moment Q (Stone, IAEA, INDC(NDS)-0833, 2021).", "Spin–orbit coupling is left out, which can move the gradients at and beside Te. In our tests it moved some heavy elements' by next to nothing, and Bi's in Bi₂Se₃ by over half.", "The remaining notes are on the crystal's structure and ground state.", "The gap of a halide in r²SCAN+rVV10 is typically 25 to 35% too narrow, by our tests."], "values": {"sites": {"Rb": {"Vzz_1e21_V_per_m2": -0.58, "asymmetry": 0.0, "isotope": "87Rb", "quadrupole_coupling_size_MHz": 1.87, "highest_NQR_line_MHz": 0.935}, "Te": {"Vzz_1e21_V_per_m2": -8.45, "asymmetry": 0.0}, "Br": {"Vzz_1e21_V_per_m2": 34.6, "asymmetry": 0.0, "isotope": "79Br", "quadrupole_coupling_size_MHz": 258, "highest_NQR_line_MHz": 129}, "Cl": {"Vzz_1e21_V_per_m2": 15.9, "asymmetry": 0.02, "Vzz_axis": "at right angles to c (towards a neighbouring Te)", "isotope": "35Cl", "quadrupole_coupling_size_MHz": 31.4, "highest_NQR_line_MHz": 15.7}}}, "structure": {"cell": {"a": 7.242, "c": 10.604}, "sites": [["Rb", "4d", 0, 0.5, 0.25], ["Te", "2a", 0, 0, 0], ["Br", "4e", 0, 0, 0.2557], ["Cl", "8h", 0.2106, 0.2818, 0]], "relaxed_in": "r²SCAN+rVV10", "starting_structure": "a calculated one, made by putting other elements into a structure from the Materials Project or the Crystallography Open Database and relaxing it with the learned potential PET-OMat"}, "ground_state": {"method": "r²SCAN+rVV10", "program": "dft", "energy_above_hull_meV_per_atom": 3, "magnetic_order": "none"}, "notes_on_the_results": {"notes": ["Among the atoms of Cl, Vzz lies along 2 different directions.", "By Löwdin's projections, Cl's p orbital along the axis of Vzz holds 1.62 electrons, and the two across it 1.94 each on average. These counts move charge from anions to cations, so they compare only between sites with like neighbours, and to about 0.03 electron. In our tests such counts followed large changes of a gradient, but not always those of about 10%."]}, "run_times": {"this_property": ["r²SCAN+rVV10 single point with electric field gradients (9 atoms, 5×5×5 k-mesh): 27 s on 4 vCPUs (Intel Xeon).", "r²SCAN+rVV10 single point (9 atoms, 5×5×5 k-mesh): 42 s on 4 vCPUs (Intel Xeon).", "Together these used 4.6 vCPU-minutes."]}}